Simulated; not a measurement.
{"formula": "Sr2MgNi3Sn4", "space_group": "P-4m2", "property": "optical response and colour of a metal", "method": {"name": "r²SCAN", "program": "dft", "known_error": "In our tests on 21 metals, its reflectance near 633 nm missed the measured one by 4 percentage points in the median, but by 19 to 28 in copper, TiN and AuAl₂, and in an earlier test by 38 in VN."}, "notes": ["The spectrum is that of independent particles, without local fields or spin–orbit coupling. The free electrons' damping isn't calculated, but taken as 0.1 eV. The transitions between bands are smeared by 0.1 eV, and their lifetimes, which would smooth peaks and dips, are left out.", "A reflectance is a flat surface's at normal incidence, and the colour is that of its mirror reflection in daylight. They and ε are means over polarisations. The film is free-standing and has that mean ε, and the sunlight is AM1.5G. The sphere is far smaller than the wavelength, and a value for a range is a mean over photon energy. The dip is the lowest clear local minimum from 390 to 750 nm, and its place is only rough.", "The lowest plasmon is taken as the first energy at which ε₁ rises through zero with an ε₂ under 2, or under 5 if that zero is sharp. The strongest peak of energy loss can lie far higher. Over 8 eV ε₁ often grazes zero, so the plasmon can be many eV wide, and another zero could have counted. Its energy hasn't been tested against measurement."], "structure": {"cell": {"a": 4.517, "c": 10.831}, "sites": [["Sr", "2g", 0, 0.5, 0.2547], ["Mg", "1a", 0, 0, 0], ["Ni", "1b", 0.5, 0.5, 0], ["Ni", "2g", 0, 0.5, 0.6174], ["Sn", "1c", 0.5, 0.5, 0.5], ["Sn", "1d", 0, 0, 0.5], ["Sn", "2g", 0, 0.5, 0.854]], "relaxed_in": "r²SCAN", "starting_structure": "a calculated one from the Alexandria database"}, "values": {"unscreened_plasma_energy_of_free_electrons_eV": 4.31, "least_unscreened_plasma_energy_over_polarisations_eV": 3.39, "polarisation_of_plasmon_and_onset": "across c", "lowest_plasmon_eV": 12.9, "interband_onset_eV": null, "reflectance_percent": {"450 nm": 34, "550 nm": 44, "633 nm": 52, "650 nm": 54}, "permittivity_at_633_nm": {"ε1": -3.8, "ε2": 10}, "dip_in_reflectance": {"wavelength_nm": 450, "reflectance_percent": 34}, "interband_ε2": {"0.5 eV": 57, "0.75 eV": 32, "1 eV": 24, "1.25 eV": 19, "1.5 eV": 15, "2 eV": 9.7, "3 eV": 9.7, "5 eV": 6.6}, "plasmonic_quality_−ε1/ε2_at_633_nm": 0.37, "colour_CIELAB": {"L*": 73, "a*": 3, "b*": 11, "C*": 12}, "sunlight_absorbed_by_an_opaque_piece_percent": 42, "daylight_through_a_10_nm_film_percent": 43, "width_of_hyperbolic_range_eV": 0.0, "absorption_of_a_small_sphere_in_water_um2_per_um3": {"400 to 700 nm": 24, "700 to 1350 nm": 7.5}, "mean_interband_ε2_from_800_to_2500_nm": 27}, "ground_state": {"method": "r²SCAN", "program": "dft", "energy_above_hull_meV_per_atom": 75, "magnetic_order": "none"}, "notes_on_the_results": {"notes": ["The free electrons' plasma energy is 4.31 eV (4.7 across c and 3.4 along c). The plasmon is given for light polarised across c, where the crystal conducts best. That polarisation's ε₁ first rises through zero at 2.33 eV, but with an ε₂ of 9.0 that is too damped to count as a plasmon. The lowest zero that is sharp, or has little loss, is the plasmon at 12.90 eV.", "Up to 8 eV, the mean ε₂ of the transitions between bands has a local peak of 12 at 3.6 eV. For light polarised across c, the ε₂ of the transitions between bands is already over 1 at 0.3 eV, the lowest energy that is looked at, so no onset is given. A clear window, in which it stays under 1 just above the plasmon, is looked for only where the plasmon lies under 5 eV.", "At 633 nm, depending on the polarisation, it reflects 50% across c and 58% along c, a contrast of 8 points.", "Between 0.5 and 5 eV, a small sphere of it in water absorbs with its most prominent peak at 2.60 eV, where its cross-section for each volume is 29 μm² per μm³ and ε is −1.0 + 7.0i for the polarisation that absorbs most. By 5 eV that cross-section has risen further, to 74. The sphere's plasmon needs ε₁ near −3.5 and a small ε₂.", "From 2.34 eV to 2.69 eV, ε₁ is negative for one polarisation and positive for another, and that is the widest of several such stretches. But to count as hyperbolic it has to be larger in size than ε₂ in both, and no such range is 0.05 eV wide. Within that stretch it comes nearest at 2.60 eV, where ε is 1.1 + 8.2i across c and −1.0 + 7.0i along c."]}, "run_times": {"this_property": ["r²SCAN single point with independent-particle optics (10 atoms, 256 k-points, 128-point k-mesh for the optics, 161 bands, k·p interpolation between the k-points): 2.8 min on 4 vCPUs (Intel Xeon)."]}}